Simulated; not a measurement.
{"formula": "SrSbAsO6", "space_group": "P312", "property": "piezoelectric response", "method": {"name": "r²SCAN, from the Berry phases and stresses of strained cells, the Born charges and the vibrations at Γ, at 0 K", "program": "dft", "known_error": "In our tests of r²SCAN on three crystals like wurtzite, d₃₃ was 2 to 20% from the measured one, and a soft crystal's coefficients, or those whose electrons' and atoms' parts largely cancel, can be much further off."}, "notes": ["The coefficients are the independent ones of one domain, in Voigt's notation, with x along a and y in the plane of a and b. e is for a held strain, and d for a free crystal. Both change sign in the inverted crystal.", "The values leave out spin–orbit coupling.", "The remaining notes are on the crystal's structure and ground state.", "The gap in r²SCAN is typically 20 to 30% too narrow, by our tests."], "structure": {"cell": {"a": 5.088, "c": 5.422}, "sites": [["Sr", "1a", 0, 0, 0], ["Sb", "1d", "1/3", "2/3", 0.5], ["As", "1f", "2/3", "1/3", 0.5], ["O", "6l", 0.3896, 0.0204, 0.3031]], "relaxed_in": "r²SCAN", "starting_structure": "a calculated one from the Alexandria database"}, "values": {"largest_longitudinal_e_C_per_m2": 0.23, "largest_longitudinal_d_pC_per_N": 1.9, "largest_shear_d_pC_per_N": 4.2, "size_of_hydrostatic_d_pC_per_N": 0.0, "largest_longitudinal_g_mV_m_per_N": 20.4, "largest_thickness_coupling_k2_percent": 0.2, "largest_shear_thickness_coupling_k2_percent": 0.9, "largest_clamped_film_e31f_C_per_m2": 0.34, "largest_harvesting_figure_GPa": 1.3, "e_C_per_m2": {"e14": -0.04, "e22": 0.23}, "d_pC_per_N": {"d14": -2.6, "d22": 1.9}, "elastic_constants_GPa": {"C11": 264, "C12": 116, "C13": 55.5, "C33": 127, "C44": 44.4, "C15": 19.1}}, "ground_state": {"method": "r²SCAN", "program": "dft", "energy_above_hull_meV_per_atom": 17, "magnetic_order": "none"}, "notes_on_the_results": {"notes": ["The longitudinal e is largest in size along the lattice's [1 −1 0], at +0.23 C/m². Of that, −0.03 comes from the electrons with the atoms held, and +0.26 from the atoms' shifts, to which the vibration at 320 cm⁻¹ (71% O and 28% Sb, by kinetic energy) gives +0.42.", "A plate's most nearly longitudinal thickness vibration has a coupling k² of up to 0.2%, with the plate's normal along the lattice's [1 −1 0]. Along it, the static permittivity with the cell held is 10.4, and the stiffness against stretching is 264 GPa. A shear thickness vibration's k² is up to 0.9%, with the normal along (x, y, z) = (0.94, 0.00, 0.34). Its motion is along (x, y, z) = (0.00, 1.00, 0.00), with an e of 0.22 C/m² in size and a stiffness at zero field of 58.5 GPa. The static permittivity along that normal is 10.0.", "In a film that its substrate holds in the plane, the transverse coefficient e₃₁,f, which is the charge on its faces for a stretch in the plane, is up to 0.34 C/m² in size, with the film's normal along the lattice's [1 −1 0]. With that normal, e₃₁,f is −0.34 C/m² for a stretch along (x, y, z) = (0.49, 0.85, 0.20), against −0.04 for one across that. Of the −0.34, +0.03 comes from the electrons with the atoms held, and −0.37 from the atoms' shifts, to which the vibration at 320 cm⁻¹ (71% O and 28% Sb, by kinetic energy) gives −0.54. The harvesting figure e₃₁,f²/ε is up to 1.3 GPa, with the normal along the lattice's [1 −1 0], where the film's relative permittivity is 10.4.", "In size, the largest longitudinal d is 1.9 pC/N, along the lattice's [1 −1 0]. The largest voltage coefficient g of a plate with electrodes on its faces, which is d over the free crystal's permittivity, both along its normal, is 20.4 mV m/N, along the lattice's [1 −1 0]. The largest shear coefficient of any cut is 4.2 pC/N in size, with the field along (x, y, z) = (0.96, 0.00, 0.30), and the shear in a plane that contains the field. The crystal isn't polar, so an equal pressure on all sides gives no polarisation."]}, "run_times": {"this_property": ["r²SCAN DFPT Γ-point phonons, permittivity and Born charges with their ground state (9 atoms, 81 k-points, further k-points of its own for the field's response): 10 s on 16 vCPUs (AMD EPYC).", "r²SCAN single point with Berry-phase polarisation, 5 runs (9 atoms, 5×5×5 k-mesh): 11 to 21 s each on 4 vCPUs (Intel Xeon), summing to 86 s.", "Together these used 8.4 vCPU-minutes."]}}